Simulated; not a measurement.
{"material": "amorphous SiO₂/largely crystalline HfO₂ with an oxide layer of 75% Ti and 25% W", "family": "dipole layers between amorphous silica and largely crystalline hafnia", "design": {"dopant": "W", "codopant": "Ti", "share": 75}, "added_cations_1e14_per_cm2": {"Ti": 5.44, "W": 1.81}, "method": "Learned potentials made this structure. NEP89 quenched the two films, and PET-MAD relaxed them, and then, with every mass set to 25 u, melted the middle of the stack at 5000 K, held it at 3200 K for 4.5 ps, cooled it to 1400 K in 9 ps and then to 100 K, and relaxed it. r²SCAN at 500 eV (PAW, Γ point, dipole correction) then relaxed it for up to 12 steps, towards 0.12 eV/Å. Atoms tagged 0 stayed where the potentials put them, and those tagged 2 moved as one body. The undoped stacks' and crystalline oxides' values were calculated beforehand in the DFT code, with the same PAW files. A threshold shift is the vacuum step of a blank, which is the same stack with a layer of HfO₂, less this stack's.", "check_against_measurements": "This method missed its check: for six elements, differences between mean shifts were 0.32 V off, where 0.25 was allowed and predicting no change gives 0.44. That supports a large change's direction, and not its size. The other quantities are unchecked. Measured with Ti alone, in other stacks: about +0.25 V for 1 nm of its oxide (Maeng et al., Applied Physics Letters 96, 082905, 2010). No measured shift was compared for W.", "limits": "There is no silicon channel, gate metal or fixed charge, and the layer was put at the interface by hand. The potentials have no explicit long-range electrostatics. PET-MAD's energies favour large dipoles more than r²SCAN's do, so it probably exaggerates differences between layers. The slab's free faces can set its gap. The melt's height is fixed by an assumed volume for each oxide, which the added thickness mostly repeats.", "note": "This is one small glass. Its step scatters from glass to glass by 0.6 to 1.2 V, depending on the layer, so only the mean of many is a prediction. A state's shares are as the DFT code divides it among the atoms, and another division would give other shares.", "zero_of_the_shifts": "The blank only adds HfO₂ to HfO₂, which should shift nothing, yet its vacuum step lies 0.26 ± 0.05 V from that of the stack with no layer, for an unknown cause. So the zero of these shifts is unsure by about that much, and those from the blank were mostly more negative than the measured ones. This layer's mean shift is negative from the blank and positive from the stack with no layer, so the calculation doesn't show which way it moves a threshold.", "threshold_shift_of_all_cells_V": {"mean": -0.244, "standard_error": 0.078, "cells": 125, "mean_from_the_stack_with_no_layer": 0.011}, "r2SCAN": {"vacuum_step_hafnia_less_silica_eV": -1.419, "slab_gap_eV": 3.07, "highest_filled_state_shares": {"Si": 0.01, "O": 0.96, "Hf": 0.02, "W": 0.01, "Ti": 0.01}, "lowest_empty_state_shares": {"Si": 0.01, "O": 0.27, "Hf": 0.01, "W": 0.28, "Ti": 0.43}, "threshold_shift_V": -0.109, "largest_force_left_eV_per_angstrom": 0.114, "dopants": {"Ti": {"effective_coordination_number": 4.48, "oxygen_bond_angstrom": 1.879, "share_of_its_oxygens_on_Si": 0.36, "share_of_its_oxygens_on_Hf": 0.27}, "W": {"effective_coordination_number": 4.54, "oxygen_bond_angstrom": 1.832, "share_of_its_oxygens_on_Si": 0.1, "share_of_its_oxygens_on_Hf": 0.4}}, "Si_O_Si_bridges": 43, "oxygens_on_one_Si": 10, "O_O_bonds": 0}, "structure_from_the_learned_potentials": {"cell_angstrom": [10.5, 10.5, 29.0], "elements": "Si O O O O O O O O O Si O Si O O Si Si Si O O O O Si O O O O O Si O O Si O O O Si Si O O O O O O O O Si O Si O O Si Si Si O Si Si Si Si O O Si O O Si O O O Si O O Si O O O Hf Hf Hf O O Hf Hf O O O O Hf O O O Hf O O Hf O O O Hf O O Hf Hf Hf O Hf O O O O Hf O Hf O O O Hf Hf O O O O Hf O Hf O Hf O O O O Hf O O O O O O O Hf O O O O Hf Hf W Ti O O O Ti Ti O O O O O W O O O Ti Ti O O O O O O Ti O", "tags": "10111111100010110000100100100100111111000100100010111111100011001100011121121111111122221112121212122121122122222111212221212212122211211121122211111111111111111111111111", "positions_angstrom": [[6.967, 2.02, 15.629], [1.604, 3.578, 8.442], [8.839, 1.839, 9.33], [0.497, 0.307, 14.422], [7.682, 6.01, 12.085], [8.224, 9.843, 9.803], [8.14, 2.813, 11.762], [6.695, 2.202, 14.01], [5.7, 9.346, 10.251], [5.848, 6.997, 8.804], [1.526, 3.075, 6.908], [8.261, 9.441, 5.177], [9.04, 3.007, 10.431], [1.726, 1.472, 6.843], [10.098, 6.647, 11.476], [0.789, 7.754, 11.46], [8.939, 3.014, 5.824], [4.393, 4.19, 6.85], [9.164, 0.213, 7.3], [5.529, 4.785, 5.792], [7.051, 0.496, 11.958], [5.599, 0.946, 6.006], [9.341, 0.075, 5.683], [0.732, 8.91, 12.597], [7.541, 5.536, 7.362], [2.897, 3.779, 6.245], [4.665, 1.097, 10.498], [0.413, 10.182, 5.421], [8.28, 0.438, 8.621], [2.213, 7.071, 11.805], [4.138, 5.215, 8.083], [7.196, 8.347, 5.81], [1.964, 4.776, 10.667], [9.059, 1.27, 13.617], [2.886, 0.31, 12.421], [3.517, 1.545, 11.558], [2.109, 8.733, 8.996], [3.31, 3.709, 15.21], [1.435, 9.415, 7.661], [3.192, 10.084, 5.773], [8.231, 4.339, 5.12], [0.118, 2.952, 10.723], [5.116, 2.912, 7.546], [6.744, 0.899, 8.336], [8.33, 6.962, 9.584], [7.1, 5.345, 5.802], [7.702, 2.66, 6.847], [7.386, 6.855, 8.305], [2.995, 9.733, 9.923], [7.171, 6.848, 5.122], [1.514, 3.37, 10.051], [4.346, 6.474, 9.046], [7.682, 1.701, 12.826], [8.786, 4.574, 10.083], [4.512, 10.232, 9.623], [8.725, 6.021, 10.847], [7.1, 9.695, 10.989], [1.708, 10.411, 6.404], [7.702, 8.119, 7.339], [9.097, 1.572, 5.032], [3.054, 3.544, 13.601], [3.29, 5.022, 12.953], [4.488, 10.1, 8.002], [6.295, 1.896, 7.144], [0.862, 8.289, 9.918], [9.237, 7.682, 18.309], [5.653, 8.899, 5.827], [4.717, 10.113, 6.393], [10.487, 3.394, 6.334], [2.475, 2.2, 10.536], [2.962, 5.697, 11.518], [3.143, 7.509, 8.652], [4.767, 5.893, 23.968], [1.29, 5.833, 20.269], [5.328, 9.496, 18.513], [6.206, 9.396, 22.442], [10.437, 2.318, 18.524], [6.293, 7.679, 18.421], [1.23, 9.453, 20.286], [7.902, 0.641, 19.907], [2.528, 7.618, 19.897], [9.35, 0.653, 18.401], [6.605, 0.543, 18.367], [6.542, 5.865, 20.283], [2.325, 5.895, 23.917], [0.955, 2.395, 22.436], [10.018, 9.395, 23.968], [5.091, 0.646, 22.15], [3.831, 6.098, 19.521], [5.67, 5.681, 18.354], [4.069, 0.645, 18.289], [10.34, 7.645, 22.153], [5.344, 2.28, 18.516], [5.092, 7.644, 22.155], [10.349, 9.641, 16.48], [10.341, 4.146, 22.152], [10.377, 9.338, 18.625], [2.325, 2.396, 23.909], [4.164, 4.073, 18.077], [8.872, 4.144, 23.545], [6.209, 2.395, 22.446], [8.051, 4.127, 19.926], [10.018, 5.895, 23.968], [7.82, 7.637, 19.844], [3.765, 2.461, 19.983], [5.091, 4.144, 22.154], [2.367, 0.643, 21.954], [7.972, 3.23, 16.129], [0.956, 5.896, 22.442], [2.325, 9.399, 23.915], [3.619, 4.143, 23.542], [7.576, 2.398, 23.924], [7.619, 4.141, 21.961], [3.181, 8.409, 14.14], [2.744, 4.234, 19.723], [10.473, 6.011, 18.515], [7.619, 0.65, 21.961], [1.274, 2.479, 20.059], [7.618, 7.645, 21.96], [4.766, 9.394, 23.966], [3.619, 0.643, 23.54], [6.485, 2.249, 20.338], [6.206, 5.894, 22.444], [5.634, 7.304, 14.226], [3.62, 7.643, 23.543], [7.576, 9.398, 23.915], [6.444, 9.403, 20.313], [2.369, 4.147, 21.956], [8.978, 9.36, 20.135], [8.87, 7.644, 23.544], [10.02, 2.394, 23.965], [10.34, 0.644, 22.15], [9.071, 2.375, 20.129], [5.651, 2.163, 16.5], [4.767, 2.392, 23.968], [4.021, 2.586, 12.7], [10.131, 5.789, 16.468], [2.698, 0.66, 19.782], [7.576, 5.896, 23.917], [9.549, 4.106, 18.368], [1.718, 4.585, 17.952], [2.368, 7.645, 21.96], [0.956, 9.395, 22.44], [8.872, 0.644, 23.544], [8.603, 5.012, 15.928], [2.004, 9.858, 13.628], [7.996, 5.976, 14.594], [1.39, 0.549, 18.198], [1.297, 7.686, 18.345], [7.369, 7.332, 13.362], [0.022, 2.465, 14.385], [6.644, 3.925, 18.537], [7.487, 5.713, 17.145], [0.44, 2.167, 16.274], [9.065, 5.927, 20.054], [4.261, 6.018, 10.606], [4.172, 7.483, 15.329], [4.503, 8.652, 16.624], [1.557, 2.913, 13.498], [7.381, 8.489, 11.984], [9.134, 10.136, 14.977], [1.25, 0.424, 16.247], [4.786, 5.943, 16.5], [7.789, 0.581, 15.776], [3.754, 9.212, 19.774], [9.718, 3.972, 14.515], [2.692, 0.02, 15.375], [2.633, 6.412, 15.683], [3.134, 4.856, 16.578], [8.422, 8.663, 14.347]]}, "structure_after_r2SCAN": {"cell_angstrom": [10.5, 10.5, 29.0], "elements": "Si O O O O O O O O O Si O Si O O Si Si Si O O O O Si O O O O O Si O O Si O O O Si Si O O O O O O O O Si O Si O O Si Si Si O Si Si Si Si O O Si O O Si O O O Si O O Si O O O Hf Hf Hf O O Hf Hf O O O O Hf O O O Hf O O Hf O O O Hf O O Hf Hf Hf O Hf O O O O Hf O Hf O O O Hf Hf O O O O Hf O Hf O Hf O O O O Hf O O O O O O O Hf O O O O Hf Hf W Ti O O O Ti Ti O O O O O W O O O Ti Ti O O O O O O Ti O", "tags": "10111111100010110000100100100100111111000100100010111111100011001100011121121111111122221112121212122121122122222111212221212212122211211121122211111111111111111111111111", "positions_angstrom": [[7.234, 1.782, 15.495], [1.604, 3.578, 8.442], [8.899, 1.81, 9.281], [0.744, 0.178, 14.257], [7.744, 5.828, 11.983], [8.226, 9.786, 9.745], [8.222, 2.726, 11.688], [6.91, 2.045, 13.915], [5.695, 9.243, 10.254], [5.848, 6.997, 8.804], [1.526, 3.075, 6.908], [8.261, 9.441, 5.177], [9.148, 2.943, 10.391], [1.726, 1.472, 6.843], [10.129, 6.597, 11.462], [0.832, 7.685, 11.423], [8.939, 3.014, 5.824], [4.393, 4.19, 6.85], [9.164, 0.213, 7.3], [5.529, 4.785, 5.792], [7.124, 0.37, 11.9], [5.599, 0.946, 6.006], [9.341, 0.075, 5.683], [0.817, 8.849, 12.545], [7.541, 5.536, 7.362], [2.897, 3.779, 6.245], [4.784, 1.054, 10.394], [0.413, 10.182, 5.421], [8.28, 0.438, 8.621], [2.241, 6.988, 11.776], [4.138, 5.215, 8.083], [7.196, 8.347, 5.81], [2.019, 4.686, 10.697], [9.274, 1.066, 13.406], [3.095, 0.248, 12.341], [3.664, 1.503, 11.463], [2.118, 8.716, 8.978], [3.574, 3.464, 15.083], [1.435, 9.415, 7.661], [3.192, 10.084, 5.773], [8.231, 4.339, 5.12], [0.213, 2.817, 10.723], [5.116, 2.912, 7.546], [6.744, 0.899, 8.336], [8.369, 6.9, 9.553], [7.1, 5.345, 5.802], [7.702, 2.66, 6.847], [7.386, 6.855, 8.305], [3.013, 9.698, 9.918], [7.171, 6.848, 5.122], [1.584, 3.297, 10.04], [4.354, 6.47, 9.036], [7.858, 1.548, 12.712], [8.958, 4.506, 10.009], [4.543, 10.159, 9.608], [8.807, 5.934, 10.774], [7.127, 9.57, 10.942], [1.708, 10.411, 6.404], [7.702, 8.119, 7.339], [9.097, 1.572, 5.032], [3.255, 3.441, 13.491], [3.413, 4.961, 12.93], [4.488, 10.1, 8.002], [6.295, 1.896, 7.144], [0.881, 8.226, 9.889], [9.549, 7.384, 18.081], [5.653, 8.899, 5.827], [4.717, 10.113, 6.393], [10.487, 3.394, 6.334], [2.586, 2.136, 10.464], [3.021, 5.633, 11.506], [3.16, 7.504, 8.63], [5.128, 5.572, 23.753], [1.616, 5.524, 20.069], [5.634, 9.188, 18.326], [6.566, 9.075, 22.226], [10.736, 2.021, 18.345], [6.581, 7.378, 18.221], [1.558, 9.144, 20.063], [8.225, 0.324, 19.684], [2.848, 7.308, 19.686], [9.657, 0.35, 18.181], [6.911, 0.23, 18.158], [6.878, 5.556, 20.067], [2.686, 5.574, 23.701], [1.316, 2.074, 22.221], [10.378, 9.073, 23.752], [5.452, 0.324, 21.935], [4.143, 5.795, 19.319], [5.964, 5.377, 18.154], [4.37, 0.332, 18.111], [10.701, 7.324, 21.938], [5.64, 1.97, 18.352], [5.453, 7.322, 21.939], [10.642, 9.384, 16.244], [10.702, 3.824, 21.937], [10.693, 9.029, 18.398], [2.686, 2.074, 23.694], [4.449, 3.762, 17.901], [9.232, 3.822, 23.33], [6.569, 2.073, 22.231], [8.367, 3.832, 19.701], [10.378, 5.573, 23.752], [8.143, 7.329, 19.613], [4.083, 2.144, 19.815], [5.452, 3.822, 21.938], [2.728, 0.321, 21.739], [8.256, 2.97, 15.993], [1.317, 5.574, 22.226], [2.686, 9.077, 23.699], [3.98, 3.821, 23.327], [7.937, 2.076, 23.708], [7.98, 3.819, 21.746], [3.365, 8.201, 13.999], [3.062, 3.914, 19.542], [10.786, 5.707, 18.308], [7.98, 0.329, 21.746], [1.599, 2.175, 19.862], [7.979, 7.323, 21.745], [5.127, 9.072, 23.75], [3.98, 0.322, 23.324], [6.822, 1.926, 20.134], [6.566, 5.572, 22.228], [5.811, 7.082, 14.114], [3.981, 7.322, 23.328], [7.937, 9.077, 23.699], [6.788, 9.094, 20.103], [2.73, 3.825, 21.74], [9.316, 9.047, 19.914], [9.231, 7.323, 23.328], [10.38, 2.072, 23.75], [10.701, 0.323, 21.934], [9.388, 2.071, 19.921], [5.908, 1.874, 16.35], [5.127, 2.071, 23.753], [4.237, 2.558, 12.548], [10.421, 5.503, 16.256], [3.007, 0.342, 19.578], [7.937, 5.574, 23.701], [9.856, 3.808, 18.167], [2.009, 4.297, 17.781], [2.729, 7.323, 21.744], [1.317, 9.074, 22.225], [9.232, 0.323, 23.329], [8.872, 4.762, 15.743], [2.242, 9.693, 13.479], [8.195, 5.762, 14.468], [1.685, 0.282, 17.995], [1.609, 7.377, 18.136], [7.523, 7.144, 13.257], [0.252, 2.256, 14.206], [6.927, 3.61, 18.35], [7.814, 5.428, 17.037], [0.685, 1.965, 16.102], [9.394, 5.63, 19.844], [4.296, 5.992, 10.586], [4.339, 7.248, 15.19], [4.685, 8.402, 16.489], [1.782, 2.774, 13.357], [7.43, 8.338, 11.901], [9.4, 9.91, 14.764], [1.494, 0.223, 16.064], [5.031, 5.7, 16.344], [8.067, 0.342, 15.583], [4.079, 8.894, 19.593], [9.919, 3.754, 14.293], [2.945, -0.164, 15.192], [2.841, 6.166, 15.577], [3.399, 4.607, 16.45], [8.664, 8.432, 14.176]]}, "run_times": ["melt and quench of 2 cells with the learned potential PET-MAD, 64 runs (170 atoms): 3,708 to 6,446 s each on 4 vCPUs (AMD EPYC).", "r²SCAN relaxation, 128 runs (170 atoms): 111 to 1,023 s each on 16 vCPUs (AMD EPYC, Intel Xeon).", "HSE06 single point, 4 runs (170 atoms): 633 to 946 s each on 16 vCPUs (AMD EPYC, Intel Xeon)."]}